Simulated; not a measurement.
{"formula": "Y14Ge4O29F5", "space_group": "P1", "property": "relaxed structure and formation energy", "method": {"name": "r²SCAN", "program": "dft", "known_error": "On oxides and halides in our tests, it missed measured formation enthalpies by 0.07 eV per atom and volumes by 1% on average. Its competing phases and elements may have used any of our builds. Put on one zero, their energies agreed within 0.13 meV per atom in nine of ten, but about one magnetic run in fifty ended in another state."}, "notes": ["DFT took every step of the relaxation. No distortion of lower symmetry was looked for, except any that an order of spins or orbitals brings, so the crystal may be unstable against one.", "The hull is built from a list of measured and predicted phases of these elements, in the same method. Most of those were relaxed by a learned potential and then loosely by DFT, which in a few left the potential's cell as it was.", "In our tests the cohesive energies of 22 transition metals missed by 0.4 eV per atom on average, and a compound carries its elements' errors in proportion.", "A label such as Y1 counts that element's sites, in the structure's order.", "Where the moments lie on non-metals, the gap in r²SCAN can be far narrower than a hybrid functional's.", "r²SCAN can choose the wrong magnetic order, or give one to a crystal that really has none."], "caution": "Some of these results are doubtful; see the notes after them.", "values": {"formation_energy_eV_per_atom": -3.249, "energy_above_hull_meV_per_atom": 108, "cohesive_energy_eV_per_atom": 6.33, "band_gap_eV": 0.67, "gap_is_direct": false, "least_direct_gap_eV": 0.88, "density_g_per_cm3": 4.79, "volume_Å3_per_atom": 13.95, "magnetic_order": "ferromagnetic", "kind_of_order_is_decided_in_this_method": false, "net_moment_μB_per_formula_unit": 5.0, "dimensions_of_bonding": 3, "is_polar": true, "nearest_neighbours_Å": {"Ge–O": 1.75, "Y–F": 2.16, "Y–O": 2.2}, "neighbours": {"Y1, Y2, Y4, Y5, Y8, Y9, Y11 and Y12": "6 O at 2.20 to 2.44 Å and 1 F at 2.20 to 2.34 Å", "Y3": "8 O at 2.22 to 2.68 Å [YO₈ cube]", "Y6": "5 O at 2.20 to 2.38 Å and 2 F at 2.38 Å", "Y7": "1 F at 2.16 Å and 6 O at 2.22 to 2.41 Å", "Y10": "8 O (4 at 2.22 to 2.27 and 4 at 2.56 to 2.61 Å) [YO₈ cube]", "Y13": "2 F at 2.16 and 2.36 Å and 5 O at 2.20 to 2.39 Å", "Y14": "6 O at 2.21 to 2.37 Å and 1 F at 2.40 Å", "Ge1, Ge2, Ge3 and Ge4": "4 O at 1.75 to 1.79 Å [GeO₄ tetrahedron, angles 98 to 115°]", "O1, O2, O13, O14, O15, O16, O27 and O29": "1 Ge at 1.75 to 1.76 Å and 2 Y at 2.31 to 2.41 Å", "O3, O12, O17 and O18": "3 Y at 2.27 to 2.39 Å", "O4, O11, O19 and O26": "4 Y at 2.20 to 2.23 Å", "O5, O10 and O20": "4 Y at 2.23 to 2.30 Å", "O6, O7, O8, O9, O21, O22, O23 and O24": "1 Ge at 1.77 to 1.79 Å and 3 Y at 2.34 to 2.68 Å", "O25": "4 Y at 2.22 to 2.27 Å", "O28": "2 Y at 2.21 and 2.22 Å (164° apart)", "F1, F4 and F5": "3 Y at 2.25 to 2.40 Å", "F2": "3 Y (1 at 2.20, 1 at 2.31 and 1 at 2.36 Å)", "F3": "2 Y at 2.16 Å (170° apart)"}, "shortest_distances_of_other_pairs_Å": {"Y–Ge": 3.31, "Y–Y": 3.46}, "lowest_mixture_of_other_formulas": [{"formula": "Y2GeO5", "space_group": "C2/c", "share_of_atoms": 0.538, "formation_energy_eV_per_atom": -3.176, "structure_is_from": "the Materials Project"}, {"formula": "YOF", "space_group": "R-3m", "share_of_atoms": 0.288, "formation_energy_eV_per_atom": -4.209, "structure_is_from": "the Materials Project"}, {"formula": "Y4GeO8", "space_group": "Pnma", "share_of_atoms": 0.125, "formation_energy_eV_per_atom": -3.446, "structure_is_by_analogy": true}, {"formula": "O2", "space_group": "C2/m", "share_of_atoms": 0.048, "formation_energy_eV_per_atom": -0.028, "structure_is_from": "the Materials Project"}], "energy_above_that_mixture_meV_per_atom": 108, "lower_form_from_a_second_start": {"space_group": "P1", "cell": {"a": 5.583, "b": 10.875, "c": 12.144, "alpha": 89.55, "beta": 89.35, "gamma": 79.89}, "sites": [["Y", "1a", 0, 0, 0], ["Y", "1a", -0.0147, 1.0003, 0.2903], ["Y", "1a", 0.0486, 0.3266, 0.6541], ["Y", "1a", 0.0823, 0.6582, 1.0088], ["Y", "1a", 0.1078, 0.6531, 0.2919], ["Y", "1a", 0.1851, 0.0042, 0.646], ["Y", "1a", 0.408, 0.159, 0.1436], ["Y", "1a", 0.5065, 0.4862, 0.7903], ["Y", "1a", 0.472, 0.4985, 0.4954], ["Y", "1a", 0.5369, 0.8275, 0.1456], ["Y", "1a", 0.6084, 0.1487, 0.7958], ["Y", "1a", 0.6048, 0.158, 0.506], ["Y", "1a", 0.6536, 0.5053, 0.1686], ["Y", "1a", 0.8821, 0.6507, 0.6356], ["Ge", "1a", 0.0403, 0.3269, 0.3722], ["Ge", "1a", 0.043, 0.3303, 0.928], ["Ge", "1a", 0.5343, 0.8315, 0.4219], ["Ge", "1a", 0.5516, 0.823, 0.8664], ["O", "1a", 0.0965, 0.1997, 0.014], ["O", "1a", 0.1146, 0.1909, 0.2918], ["O", "1a", 0.1194, 0.7989, 0.6918], ["O", "1a", 0.2325, 0.9893, 0.1457], ["O", "1a", 0.2198, 0.5073, 0.6656], ["O", "1a", 0.2937, 0.3236, 0.8335], ["O", "1a", 0.2643, 0.331, 0.4761], ["O", "1a", 0.2991, 0.8231, 0.9563], ["O", "1a", 0.295, 0.8296, 0.3275], ["O", "1a", 0.3335, 0.6673, 0.1422], ["O", "1a", 0.3588, 0.167, 0.6528], ["O", "1a", 0.4569, 0.5308, 0.323], ["O", "1a", 0.495, 0.9538, 0.7791], ["O", "1a", 0.4692, 0.9665, 0.5035], ["O", "1a", 0.6376, 0.6831, 0.7904], ["O", "1a", 0.5913, 0.6985, 0.5069], ["O", "1a", 0.6255, 0.1462, 0.3165], ["O", "1a", 0.6103, 0.1065, 0.9813], ["O", "1a", 0.7287, 0.4813, 0.6398], ["O", "1a", 0.7349, 0.9964, 0.1401], ["O", "1a", 0.7873, 0.8259, 0.9632], ["O", "1a", 0.7747, 0.8368, 0.3259], ["O", "1a", 0.8121, 0.3216, 0.8277], ["O", "1a", 0.7872, 0.3238, 0.4607], ["O", "1a", 0.8522, 0.1609, 0.6484], ["O", "1a", 0.8431, 0.6673, 0.1517], ["O", "1a", 0.957, 0.4716, -0.0033], ["O", "1a", 0.9132, 0.8609, 0.6469], ["O", "1a", 0.9797, 0.4579, 0.2865], ["F", "1a", 0.1012, 0.6341, 0.4769], ["F", "1a", 0.4286, 0.5403, 0.9586], ["F", "1a", 0.5138, 0.3399, 0.1198], ["F", "1a", 0.9699, 0.0237, 0.4736], ["F", "1a", 0.9912, 0.0304, 0.8204]]}}, "structure": {"cell": {"a": 5.582, "b": 10.894, "c": 12.131, "alpha": 90.26, "beta": 90.02, "gamma": 79.62}, "sites": [["Y", "1a", 0, 0, 0], ["Y", "1a", -0.0027, 1.0003, 0.2879], ["Y", "1a", 0.0532, 0.3313, 0.6508], ["Y", "1a", 0.1106, 0.6576, 0.9954], ["Y", "1a", 0.1084, 0.6595, 0.2857], ["Y", "1a", 0.1922, 0.0091, 0.6437], ["Y", "1a", 0.4263, 0.1563, 0.1447], ["Y", "1a", 0.5072, 0.504, 0.7906], ["Y", "1a", 0.4919, 0.5045, 0.5011], ["Y", "1a", 0.5516, 0.8293, 0.1422], ["Y", "1a", 0.6173, 0.161, 0.7875], ["Y", "1a", 0.6151, 0.162, 0.5011], ["Y", "1a", 0.6868, 0.505, 0.1425], ["Y", "1a", 0.9091, 0.6593, 0.6434], ["Ge", "1a", 0.0529, 0.3325, 0.3679], ["Ge", "1a", 0.0631, 0.33, 0.9236], ["Ge", "1a", 0.5502, 0.8318, 0.4204], ["Ge", "1a", 0.554, 0.8324, 0.8643], ["O", "1a", 0.1209, 0.1947, 0.0047], ["O", "1a", 0.1247, 0.195, 0.2885], ["O", "1a", 0.1245, 0.6238, 0.805], ["O", "1a", 0.2444, 0.9916, 0.1444], ["O", "1a", 0.2427, 0.5019, 0.6518], ["O", "1a", 0.3019, 0.3318, 0.8269], ["O", "1a", 0.2886, 0.3386, 0.4663], ["O", "1a", 0.3157, 0.8278, 0.961], ["O", "1a", 0.3103, 0.8278, 0.3248], ["O", "1a", 0.3559, 0.6643, 0.1423], ["O", "1a", 0.3676, 0.174, 0.6441], ["O", "1a", 0.4745, 0.5206, 0.3144], ["O", "1a", 0.4892, 0.9695, 0.7859], ["O", "1a", 0.487, 0.9682, 0.501], ["O", "1a", 0.6157, 0.7001, 0.78], ["O", "1a", 0.6157, 0.696, 0.5001], ["O", "1a", 0.6433, 0.1473, 0.3139], ["O", "1a", 0.6393, 0.141, 0.9742], ["O", "1a", 0.7406, 0.4888, 0.6432], ["O", "1a", 0.7483, 0.9937, 0.1438], ["O", "1a", 0.7979, 0.8314, 0.9593], ["O", "1a", 0.791, 0.8327, 0.3244], ["O", "1a", 0.8218, 0.3288, 0.8269], ["O", "1a", 0.8083, 0.3301, 0.4608], ["O", "1a", 0.8639, 0.1656, 0.6436], ["O", "1a", 0.8632, 0.6701, 0.1407], ["O", "1a", 0.9929, 0.4634, 0.0064], ["O", "1a", 1.1033, 0.8189, 0.6452], ["O", "1a", 0.9901, 0.464, 0.2821], ["F", "1a", 0.1191, 0.6289, 0.4698], ["F", "1a", 0.4876, 0.5319, 0.9705], ["F", "1a", 0.5333, 0.337, 0.1339], ["F", "1a", 0.9781, 0.0201, 0.4736], ["F", "1a", 0.9855, 0.0272, 0.8162]], "relaxed_in": "r²SCAN", "before_relaxation": {"source": "a calculated one from the Materials Project", "space_group": "P1", "cell": {"a": 5.638, "b": 11.014, "c": 12.227, "alpha": 89.96, "beta": 89.99, "gamma": 79.98}, "sites": [["Y", "1a", 0, 0, 0], ["Y", "1a", 0.0002, 0.9995, 0.2901], ["Y", "1a", 0.0516, 0.3268, 0.6475], ["Y", "1a", 0.1098, 0.656, 0.9974], ["Y", "1a", 0.1126, 0.6566, 0.2899], ["Y", "1a", 0.186, 0.0038, 0.6455], ["Y", "1a", 0.4308, 0.154, 0.1446], ["Y", "1a", 0.4992, 0.5004, 0.7903], ["Y", "1a", 0.5006, 0.5006, 0.4983], ["Y", "1a", 0.554, 0.8277, 0.1464], ["Y", "1a", 0.6129, 0.1569, 0.7899], ["Y", "1a", 0.6137, 0.1565, 0.5006], ["Y", "1a", 0.6825, 0.503, 0.1473], ["Y", "1a", 0.9242, 0.6544, 0.6481], ["Ge", "1a", 0.0559, 0.3288, 0.3662], ["Ge", "1a", 0.056, 0.3292, 0.9243], ["Ge", "1a", 0.5559, 0.8281, 0.4241], ["Ge", "1a", 0.5561, 0.8284, 0.8657], ["O", "1a", 0.1167, 0.1942, 0.0069], ["O", "1a", 0.1167, 0.1944, 0.2837], ["O", "1a", 0.1322, 0.6311, 0.812], ["O", "1a", 0.2451, 0.989, 0.1448], ["O", "1a", 0.2506, 0.4933, 0.6467], ["O", "1a", 0.2964, 0.3294, 0.8272], ["O", "1a", 0.2968, 0.332, 0.4626], ["O", "1a", 0.3148, 0.8249, 0.9626], ["O", "1a", 0.3151, 0.827, 0.3272], ["O", "1a", 0.3592, 0.6633, 0.1455], ["O", "1a", 0.3652, 0.1706, 0.6445], ["O", "1a", 0.4802, 0.5287, 0.3157], ["O", "1a", 0.4844, 0.9634, 0.7844], ["O", "1a", 0.4886, 0.9628, 0.5067], ["O", "1a", 0.6189, 0.694, 0.7834], ["O", "1a", 0.6196, 0.6937, 0.5062], ["O", "1a", 0.6352, 0.131, 0.3146], ["O", "1a", 0.6348, 0.1311, 0.9756], ["O", "1a", 0.7432, 0.4867, 0.6448], ["O", "1a", 0.7488, 0.992, 0.145], ["O", "1a", 0.7965, 0.8299, 0.9628], ["O", "1a", 0.7966, 0.8306, 0.3271], ["O", "1a", 0.8143, 0.3262, 0.828], ["O", "1a", 0.8143, 0.3269, 0.4621], ["O", "1a", 0.8599, 0.1628, 0.6449], ["O", "1a", 0.8647, 0.6682, 0.1446], ["O", "1a", 0.9871, 0.4624, 0.0072], ["O", "1a", 0.9882, 0.8457, 0.6445], ["O", "1a", 0.9886, 0.4626, 0.2829], ["F", "1a", 0.1267, 0.6287, 0.4733], ["F", "1a", 0.4845, 0.529, 0.9729], ["F", "1a", 0.4955, 0.3438, 0.1439], ["F", "1a", 0.9873, 0.0275, 0.4723], ["F", "1a", 0.9868, 0.0287, 0.8186]]}}, "notes_on_the_results": {"notes": ["The crystal's relaxation moved far from the starting structure.", "Through its 5 to 8 O and 0 to 2 F, each Y shares edges with 5 to 10 Y and 0 to 2 Ge, and corners with 0 to 3 Y and 0 to 3 Ge. Through its 4 O, each Ge shares an edge with 1 Y, and corners with 8 Y.", "Started from a learned potential's guess instead, DFT relaxes the crystal into another form, with space group P1 and 13.96 Å³ per atom, which is 32 meV per atom lower, and which the energy above the hull doesn't count. That form is ferromagnetic, with moments of up to 0.79 μB within atomic spheres.", "Neighbours in that form: Y1, Y2, Y5, Y7, Y9 and Y11 have 6 O at 2.12 to 2.51 Å and 1 F at 2.17 to 2.33 Å. Y3 and Y10 have 8 O at 2.22 to 2.78 Å [distorted YO₈ cube]. Y4 and Y8 have 5 O at 2.17 to 2.41 Å and 1 F at 2.15 to 2.21 Å. Y6 has 6 O at 2.17 to 2.39 Å and 2 F at 2.36 and 2.41 Å. Y12 has 6 O at 2.23 to 2.46 Å and 1 F at 2.32 Å. Y13 has 5 O (4 at 2.16 to 2.31 and 1 at 2.66 Å) and 2 F at 2.17 and 2.85 Å. Y14 has 6 O at 2.16 to 2.37 Å and 1 F at 2.26 Å. Ge1, Ge2, Ge3 and Ge4 have 4 O at 1.74 to 1.80 Å [GeO₄ tetrahedron, angles 97 to 116°]. O1, O2, O13, O14, O15, O16 and O29 have 1 Ge at 1.74 to 1.78 Å and 2 Y at 2.26 to 2.41 Å. O3 and O28 have 1 O at 1.35 Å and 2 Y at 2.33 to 2.39 Å. O4, O10, O11, O19 and O26 have 4 Y at 2.16 to 2.30 Å. O5 and O20 have 4 Y at 2.20 to 2.48 Å. O6, O7, O8, O9, O21, O22 and O23 have 1 Ge at 1.77 to 1.80 Å and 3 Y at 2.29 to 2.67 Å. O12 has 3 Y (1 at 2.12, 1 at 2.16 and 1 at 2.19 Å). O17 has 3 Y (1 at 2.31, 1 at 2.35 and 1 at 2.43 Å). O18 has 3 Y at 2.29 Å. O24 has 1 Ge at 1.77 Å and 3 Y (1 at 2.28, 1 at 2.39 and 1 at 2.78 Å). O25 has 4 Y at 2.23 to 2.29 Å. O27 has 1 Ge at 1.74 Å and 2 Y at 2.27 and 2.66 Å. F1 and F5 have 3 Y at 2.20 to 2.36 Å. F2 has 3 Y (1 at 2.15, 1 at 2.21 and 1 at 2.85 Å, the nearest two 122° apart). F3 has 2 Y at 2.17 Å (156° apart). F4 has 3 Y (1 at 2.24, 1 at 2.32 and 1 at 2.41 Å). The shortest Y–Ge distance is 3.33 Å and Y–Y 3.44 Å.", "The other values and the later notes are of the crystal, and not of that form.", "The formation energy is relative to hcp Y (ferromagnetic in r²SCAN, unlike the real metal; the moments lower that metal by about 40 meV per Y atom), diamond Ge, O₂ molecules and F₂ molecules.", "No other structure of this formula was found to lie lower.", "The magnetic order is undecided, since the lowest states are too close to rank with confidence.", "The band gap is indirect, from the zone-boundary point k = (0, 0, 0.5) to the zone-boundary point k = (0.5, 0, 0). Both edges of the gap belong to the minority spin. The least direct gap within one spin lies at the zone-boundary point k = (0.5, 0, 0). Here k is in the reciprocal axes of the conventional cell."]}, "run_times": {"relaxation_and_ground_state": ["The learned potential PET-MAD, first guess at the structure, which DFT may not use (52 atoms): 32 s on 4 vCPUs (Intel Xeon).", "r²SCAN single point, 78 runs: from 46 s (52 atoms, 36 k-points, light settings) to 20 min (104 atoms, 32 k-points, spin-polarised) on 16 vCPUs (Intel Xeon), summing to 4.6 h.", "r²SCAN relaxation, 3 runs (52 atoms, spin-polarised): from 2.2 min (12 k-points, 9 steps) to 28 min (60 k-points, 28 steps) on 16 vCPUs (Intel Xeon), summing to 36 min.", "r²SCAN single point with band energies, 2 runs (52 atoms, 64 k-points, spin-polarised): 9.7 min (bands at 67 k-points) and 10 min (bands at 130 k-points) on 16 vCPUs (Intel Xeon).", "Together these used 88 vCPU-hours."]}}